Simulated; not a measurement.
{"formula": "SmSF", "space_group": "P4/nmm", "property": "dielectric response", "method": {"name": "r²SCAN perturbation theory, at 0 K", "program": "our DFT code", "known_error": "In our tests against measurements, in r²SCAN, electronic permittivities of main-group and closed-shell compounds were typically 4% too high (65 crystals), and static ones under 20 were 4% off (85, mostly measured at room temperature), but no tested crystal had 4f in the core without being an oxide."}, "notes": ["The indices and the reflectance, at normal incidence, hold well below the gap and above the vibrations, and the polarisability is by Clausius and Mossotti's relation. A single permittivity is a mean over directions, and the single index and the reflectance follow from the mean electronic permittivity. The principal indices are listed lowest first, and the birefringence is their spread.", "Tensors have x along a and y in the plane of a and b, and a Born tensor is that of the atom at its site's listed position, with a row for each direction of the field.", "The listed frequencies are harmonic, at Γ and transverse, with each degenerate set given once. Stability away from Γ wasn't calculated.", "The remaining notes are on the crystal's structure and ground state.", "Sm is calculated as trivalent, with its 4f electrons held in the core, so their moment and levels are left out. Its PAW file is pslibrary's, regenerated with an added f projector that was set by agreement with VASP.", "Sm's empty 4f level may really lie below the conduction band, and narrow the gap.", "The gap in r²SCAN is typically 20 to 30% too narrow, by our tests."], "structure": {"origin_choice": 2, "cell": {"a": 3.875, "c": 6.878}, "sites": [["Sm", "2c", 0.25, 0.25, 0.2274], ["S", "2c", 0.25, 0.25, 0.6473], ["F", "2a", 0.75, 0.25, 0]], "relaxed_in": "r²SCAN", "starting_structure": "a measured one from the Crystallography Open Database"}, "values": {"static_permittivity": 15.0, "electronic_permittivity": 5.37, "ionic_permittivity": 9.61, "refractive_index": 2.32, "principal_refractive_indices": [2.127, 2.407, 2.407], "birefringence": 0.281, "reflectance_below_the_gap": 0.158, "electronic_polarisability_Å3_per_formula_unit": 7.31, "static_permittivity_tensor": [[15.6, 0, 0], [0, 15.6, 0], [0, 0, 13.7]], "electronic_permittivity_tensor": [[5.79, 0, 0], [0, 5.79, 0], [0, 0, 4.52]], "born_charges_e": [{"site": "Sm", "mean": 4.0, "tensor": [[4.09, 0, 0], [0, 4.09, 0], [0, 0, 3.82]]}, {"site": "S", "mean": -2.32, "tensor": [[-2.72, 0, 0], [0, -2.72, 0], [0, 0, -1.51]]}, {"site": "F", "mean": -1.68, "tensor": [[-1.37, 0, 0], [0, -1.37, 0], [0, 0, -2.3]]}], "infrared_active_frequencies_cm-1": [200, 206, 216, 360], "permittivity_that_each_adds": [2.83, 5.94, 0.61, 0.22], "other_optical_frequencies_cm-1": [92, 165, 252, 273, 277, 314], "highest_polar_longitudinal_frequency_cm-1": 417}, "ground_state": {"method": "r²SCAN", "program": "our DFT code", "energy_above_hull_meV_per_atom": 0, "magnetic_order_without_4f_moments": "none"}, "notes_on_the_results": {"notes": ["Of the 9.61 that the ions add to the mean permittivity, 5.94 comes from the vibration at 206 cm⁻¹ (kinetic energy 51% F, 26% S and 24% Sm) and 2.83 from that at 200 cm⁻¹ (53% S, 25% Sm and 22% F). The polar vibrations' mean frequency, weighted by what each adds and taken over inverse squares, is 206 cm⁻¹.", "The lowest optical vibration's kinetic energy is 95% Sm, and the highest one's 69% F and 31% S.", "The structure's symmetry forbids piezoelectricity."]}, "run_times": {"this_property": ["Our DFT code, r²SCAN DFPT Γ-point phonons, permittivity and Born charges with their ground state (6 atoms, 150 k-points, 600-point k-mesh for the field's response in a reduced basis, 1,152-point k-mesh for the sum of the electric susceptibility): 2.7 min on 4 vCPUs (AMD EPYC)."]}}